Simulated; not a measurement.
{"formula": "K4La3PuTe8", "space_group": "R-3m", "property": "effective masses", "method": {"name": "r²SCAN+rVV10 without spin–orbit coupling or phonons, as the bare bands' conductivity masses, averaged over each edge's carriers at 300 K", "program": "The DFT code and BoltzTraP2 26.3.1"}, "notes": ["A carrier's mass is the harmonic mean over directions.", "The distance to the next band is the least at one k-point, among the states within 0.1 eV of the edge.", "The masses are averaged over magnetic domains.", "A density-of-states mass is that of one band with both spins which would hold as many carriers.", "The moments are held in their order, which a real crystal may have lost at 300 K. Another order, even of nearly the same energy, can halve or double a heavy mass.", "Values are capped at 50 mₑ. A heavier mass is only rough, and the interpolation's noise can make it far too light.", "The calculated cell is nearly 4 copies of a smaller one. That folds the bands, so the next band can be the same one, brought from another wavevector.", "In reality an actinide's 5f bands are much changed by spin–orbit coupling and by correlation, which are left out, so the figures for any edge that is made of them are only a rough guide.", "The remaining notes are on the crystal's structure and ground state.", "A partly filled 5f shell has several states in r²SCAN, and a calculation can end in one that is up to 0.1 eV per atom above the lowest, with another gap and another ranking of the magnetic orders.", "With moments on an open 5f shell, the gap in r²SCAN+rVV10 was typically one to two thirds of HSE06's in our tests, both without spin–orbit coupling, which may narrow them.", "r²SCAN+rVV10 can choose the wrong magnetic order, or give one to a crystal that really has none."], "caution": "Some of these results are doubtful; see the notes after them.", "values": {"electron_mass_mₑ": 11, "electron_masses_by_direction_mₑ": {"in the ab plane": 7.9, "along c": "over 50"}, "electron_density_of_states_mass_mₑ": 8.1, "effective_density_of_conduction_states_at_300_K_per_cm3": 5.8e+20, "distance_to_the_next_conduction_band_of_its_spin_eV": 0.0, "distance_to_the_conduction_bottom_of_the_other_spin_eV": 0.75, "hole_mass_mₑ": 3.6, "hole_masses_by_direction_mₑ": {"in the ab plane": 2.6, "along c": 13}, "hole_density_of_states_mass_mₑ": 1.6, "effective_density_of_valence_states_at_300_K_per_cm3": 4.8e+19, "distance_to_the_next_valence_band_of_its_spin_eV": 0.0, "distance_to_the_valence_top_of_the_other_spin_eV": 0.4}, "structure": {"cell": {"a": 9.323, "c": 24.19}, "sites": [["K", "3a", 0, 0, 0], ["K", "9e", 0.5, 0, 0], ["La", "9d", 0.5, 0, 0.5], ["Pu", "3b", 0, 0, 0.5], ["Te", "6c", 0, 0, 0.2406], ["Te", "18h", 0.164, 0.836, 0.5727]], "relaxed_in": "r²SCAN+rVV10", "starting_structure": "a calculated one from the Alexandria database"}, "ground_state": {"method": "r²SCAN+rVV10", "program": "dft", "energy_above_hull_meV_per_atom": 1, "magnetic_order": "ferromagnetic", "kind_of_order_is_decided_in_this_method": false}, "notes_on_the_results": {"notes": ["Electrons: 7.88 mₑ in the ab plane and 59 along c, with a harmonic mean of 11.1. Their density-of-states mass, that of one band with both spins which would hold as many carriers as all their valleys do, is 8.09 mₑ. At the edge's own wavevector, the next band of its spin lies 0.13 eV higher. Among the states within 0.1 eV of the edge, that vertical distance falls to zero. The other spin's edge lies about 0.75 eV higher.", "The gap of these bands, 0.85 eV, is well under HSE06's, 1.91, so their edges may be other states than the real ones, or have other shapes.", "The remaining notes are on the crystal's structure and ground state.", "The ground state's moments on plutonium are the spins alone, without the orbital moments that spin–orbit coupling brings. The real moments on plutonium, and their order, may be quite different, or they may vanish."], "on_the_method": {"known_error": "We have no test on magnets or on bands as narrow as its electrons' and holes', whose masses depend strongly on the functional, and whose real carriers often hop as small polarons."}}, "run_times": {"this_property": ["r²SCAN+rVV10 single point with band energies, 5 runs (16 atoms, 72 k-points, spin-polarised): from 3.8 min (bands at 135 k-points) to 6.8 min (bands at 320 k-points) on 16 vCPUs (Intel Xeon), summing to 26 min.", "BoltzTraP2, band interpolation and Boltzmann transport (16 atoms, 9 bands, 344 irreducible k-points): 6 s on 4 vCPUs (AMD EPYC).", "Together these used 7.0 vCPU-hours."]}}